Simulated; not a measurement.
{"material": "amorphous Al₀.₉P₀.₁O₁.₆ on Ge", "family": "amorphous insulators on silicon, germanium and other cubic channels", "design": {"channel": "Ge", "host": "Al", "guest": "P", "share": 0.1, "nitrogen": 0}, "what": "one periodic stack of amorphous Al₀.₉P₀.₁O₁.₆ and Ge(001), with two interfaces", "formula": "Al52Ge88O109P6", "method": "A stack is periodic, with two abrupt interfaces on Ge(001), and has no native oxide, interlayer, hydrogen or fixed charge. The insulator has just enough extra anions to take the electrons of the faces' cut bonds. The insulator was melted and quenched between the faces by the learned potential PET-MAD, with every mass set to 25 u, under restraints that keep the channel whole, its back bonds free of anions, the anions apart and the film unpolarised. Then r²SCAN relaxed it for up to about eight steps at one k-point, with the channel's inner planes held, and lined up the two sides by the potentials at their atoms. The insulator's edges are medians over 6 cells of the glass alone, which PET-MAD quenched and r²SCAN relaxed. They are from PBE0 with 1/ε∞ of exact exchange, in one snapshot of PET-MAD's zero-point and 300 K vibrations. The channel's edges are HSE06's at r²SCAN's lattice, with the valence edge raised as spin–orbit coupling raises r²SCAN's. The code is our DFT code, but for the channel's lattice and spin–orbit shift and the glass's ε∞, which are VASP's.", "check_against_measurements": {"summary": "This method failed its check, against internal photoemission from one group on 12 channels and photoemission from seven groups on silicon. Between channels, a change in the insulator's conduction edge over the channel's valence edge was 0.68 eV off (root mean square), where 0.5 was allowed and predicting no change gives 0.70. A change of insulator was 0.69 eV off for electrons, against 0.64, and 0.87 for holes, against 0.92. Without silica, both were about twice as far off as predicting no change. Against internal photoemission, the conduction edges of insulators other than silica lay 0.5 eV too low on silicon, on average, and 0.5 eV too high on germanium. Barriers for holes were 0.7 eV too high on average, and Al₂O₃'s and HfO₂'s on silicon 0.9 to 2.3 eV too high. Nine of the alloy channels weren't compared, SiGe among them. The channel's gap, which the barrier for electrons subtracts, is unchecked, as are the density, the permittivity and the bonds.", "properties": {}}, "caveats": ["The potential feels no long-range field, and it sets where the ions near the interface end up, and so the interface's dipole. Melting eight pairs again in r²SCAN moved their mean barriers by up to 0.7 eV, and the standard errors leave that out.", "A stack has a gap if r²SCAN gives it over 0.3 eV at its one k-point. The others are averaged in, and the mean is unsound if they are the majority.", "By our own rule, a cell is partly crystallised if its cations' strongest Bragg peak is over half a perfect crystal's. Glassy ones have 0.15 to 0.4 of it, and some lie between.", "The hybrid's gaps of these glasses can miss those of real films by about 2 eV either way. Silica's is 9.9 eV against a measured 8.9 (Afanas'ev and Stesmans, 2000)."], "against_photoemission": "This very pair wasn't compared. In the check's Al₂O₃ on Ge, the insulator's conduction edge over the channel's valence edge is 0.58 eV above one group's measured value, and the barrier for holes is 0.48 eV above what follows from that group's gap of the insulator. This design may miss by another amount.", "this_stack": {"electron_barrier_ev": 2.844, "hole_barrier_ev": 4.119, "r2scan_gap_at_one_k_point_ev": 0.554}, "mean_of_all_stacks": {"electron_barrier_ev": 2.834, "hole_barrier_ev": 4.129, "percent_with_a_gap": 90.0}, "partly_crystallised": false, "strongest_bragg_peak_of_the_cations": 0.198, "mean_atom_of_the_channel_faces": {"bonds_to_insulator_anions": 2.062, "bonds_to_insulator_cations": 0.25, "bonds_along_the_face": 0.0, "share_with_under_four_bonds": 0.0}, "largest_force_left_ev_angstrom": 0.148, "quench_ps": 14.1, "structure_from_learned_potential": {"lattice_angstrom": [[11.361, 0.0, 0.0], [0.0, 11.361, 0.0], [0.0, 0.0, 32.557]], "sites_fractional": [["Ge", 0.9823, 0.9847, 0.44], ["Ge", 0.2423, 0.2187, 0.4476], ["Ge", 0.9854, 0.4813, 0.4346], ["Ge", 0.2758, 0.7827, 0.4291], ["Ge", 0.4951, 0.984, 0.4389], ["Ge", 0.7652, 0.2749, 0.4348], ["Ge", 0.4785, 0.5311, 0.442], ["Ge", 0.7842, 0.7593, 0.4469], ["Ge", 0.134, 0.3643, 0.3979], ["Ge", 0.3815, 0.1271, 0.3966], ["Ge", 0.1203, 0.8841, 0.3928], ["Ge", 0.3696, 0.6303, 0.3865], ["Ge", 0.6136, 0.3893, 0.3989], ["Ge", 0.8749, 0.1274, 0.3946], ["Ge", 0.6312, 0.859, 0.3987], ["Ge", 0.8784, 0.6278, 0.3944], ["Ge", 0.0037, 0.2496, 0.3512], ["Ge", 0.2522, 0.0062, 0.3506], ["Ge", 0.0017, 0.7515, 0.3498], ["Ge", 0.2446, 0.4942, 0.3496], ["Ge", 0.5009, 0.2562, 0.3522], ["Ge", 0.7478, 0.9958, 0.3526], ["Ge", 0.5061, 0.7515, 0.3486], ["Ge", 0.7465, 0.5038, 0.3517], ["Ge", 0.125, 0.125, 0.3053], ["Ge", 0.375, 0.375, 0.3053], ["Ge", 0.125, 0.625, 0.3053], ["Ge", 0.375, 0.875, 0.3053], ["Ge", 0.625, 0.125, 0.3053], ["Ge", 0.875, 0.375, 0.3053], ["Ge", 0.625, 0.625, 0.3053], ["Ge", 0.875, 0.875, 0.3053], ["Ge", 0.0, 0.0, 0.2617], ["Ge", 0.25, 0.25, 0.2617], ["Ge", 0.0, 0.5, 0.2617], ["Ge", 0.25, 0.75, 0.2617], ["Ge", 0.5, 0.0, 0.2617], ["Ge", 0.75, 0.25, 0.2617], ["Ge", 0.5, 0.5, 0.2617], ["Ge", 0.75, 0.75, 0.2617], ["Ge", 0.125, 0.375, 0.2181], ["Ge", 0.375, 0.125, 0.2181], ["Ge", 0.125, 0.875, 0.2181], ["Ge", 0.375, 0.625, 0.2181], ["Ge", 0.625, 0.375, 0.2181], ["Ge", 0.875, 0.125, 0.2181], ["Ge", 0.625, 0.875, 0.2181], ["Ge", 0.875, 0.625, 0.2181], ["Ge", 0.0, 0.25, 0.1745], ["Ge", 0.25, 0.0, 0.1745], ["Ge", 0.0, 0.75, 0.1745], ["Ge", 0.25, 0.5, 0.1745], ["Ge", 0.5, 0.25, 0.1745], ["Ge", 0.75, 0.0, 0.1745], ["Ge", 0.5, 0.75, 0.1745], ["Ge", 0.75, 0.5, 0.1745], ["Ge", 0.125, 0.125, 0.1309], ["Ge", 0.375, 0.375, 0.1309], ["Ge", 0.125, 0.625, 0.1309], ["Ge", 0.375, 0.875, 0.1309], ["Ge", 0.625, 0.125, 0.1309], ["Ge", 0.875, 0.375, 0.1309], ["Ge", 0.625, 0.625, 0.1309], ["Ge", 0.875, 0.875, 0.1309], ["Ge", 0.9978, 0.0001, 0.0892], ["Ge", 0.254, 0.2501, 0.0876], ["Ge", 0.0071, 0.5005, 0.0864], ["Ge", 0.2506, 0.748, 0.0894], ["Ge", 0.5084, 0.0003, 0.0863], ["Ge", 0.7451, 0.2548, 0.0879], ["Ge", 0.4941, 0.5115, 0.0861], ["Ge", 0.7466, 0.7547, 0.0847], ["Ge", 0.1416, 0.3793, 0.0434], ["Ge", 0.3881, 0.1347, 0.0452], ["Ge", 0.1264, 0.8739, 0.0499], ["Ge", 0.3739, 0.6425, 0.0417], ["Ge", 0.6272, 0.3929, 0.0454], ["Ge", 0.8689, 0.1211, 0.0483], ["Ge", 0.6291, 0.8846, 0.0372], ["Ge", 0.8881, 0.6385, 0.0444], ["Ge", 0.9919, 0.2553, 0.0116], ["Ge", 0.2536, 0.0014, 0.0128], ["Ge", 0.9932, 0.7819, 0.0002], ["Ge", 0.2571, 0.5123, 0.9982], ["Ge", 0.5248, 0.2548, 0.0013], ["Ge", 0.7616, 0.0143, 0.9945], ["Ge", 0.4622, 0.8026, 0.9973], ["Ge", 0.7842, 0.4942, 0.0057], ["P", 0.5022, 0.0361, 0.6072], ["O", 0.0629, 0.0595, 0.5564], ["O", 0.8978, 0.4306, 0.6602], ["Al", 0.6624, 0.1857, 0.9334], ["O", 0.5277, 0.3091, 0.6505], ["O", 0.4808, 0.9954, 0.8334], ["Al", 0.9348, 0.9784, 0.5396], ["Al", 0.8175, 0.2474, 0.5272], ["O", 0.7672, 0.0521, 0.9418], ["Al", 0.9193, 0.7033, 0.5355], ["O", 0.1098, 0.7219, 0.7821], ["O", 0.8778, 0.367, 0.996], ["O", 0.4758, 0.9397, 0.5746], ["O", 0.5192, 0.6606, 0.4665], ["O", 0.9407, 0.7064, 0.6429], ["O", 0.0672, 0.6044, 0.8732], ["O", 0.5827, 0.6305, 0.7478], ["O", 0.8489, 0.9006, 0.4417], ["Al", 0.365, 0.6204, 0.8782], ["Al", 0.3822, 0.6685, 0.5006], ["Al", 0.0338, 0.4382, 0.8654], ["Al", 0.7712, 0.9243, 0.7279], ["Al", 0.4089, 0.2625, 0.7657], ["Al", 0.1728, 0.3875, 0.5976], ["Al", 0.3028, 0.5072, 0.797], ["Al", 0.0013, 0.8257, 0.6146], ["Al", 0.81, 0.4645, 0.7039], ["O", 0.1653, 0.3726, 0.8469], ["Al", 0.0573, 0.2094, 0.5679], ["Al", 0.7627, 0.2699, 0.8526], ["O", 0.2767, 0.665, 0.5483], ["O", 0.0391, 0.2459, 0.7743], ["O", 0.774, 0.1183, 0.8603], ["O", 0.0432, 0.2952, 0.6125], ["Al", 0.3994, 0.6802, 0.6668], ["O", 0.5924, 0.5606, 0.9323], ["O", 0.4013, 0.3468, 0.5606], ["O", 0.2232, 0.8736, 0.5299], ["Al", 0.4624, 0.7173, 0.7557], ["Al", 0.7527, 0.1364, 0.589], ["O", 0.208, 0.2406, 0.5724], ["O", 0.1845, 0.4758, 0.764], ["Al", 0.4771, 0.3531, 0.8492], ["O", 0.9008, 0.826, 0.734], ["O", 0.1683, 0.4471, 0.5461], ["O", 0.6704, 0.8679, 0.8593], ["O", 0.4028, 0.389, 0.8022], ["P", 0.9247, 0.0594, 0.662], ["O", 0.9114, 0.9122, 0.9824], ["P", 0.7137, 0.6221, 0.9341], ["Al", 0.7292, 0.9991, 0.8877], ["O", 0.2545, 0.2215, 0.763], ["Al", 0.1826, 0.9797, 0.8724], ["O", 0.4305, 0.1434, 0.595], ["Al", 0.5236, 0.0019, 0.7794], ["O", 0.4272, 0.4751, 0.884], ["Al", 0.8926, 0.3479, 0.9388], ["O", 0.5713, 0.6378, 0.6614], ["O", 0.9029, 0.7879, 0.8201], ["O", 0.1484, 0.1088, 0.468], ["O", 0.6227, 0.336, 0.8555], ["O", 0.7215, 0.7105, 0.9682], ["O", 0.3876, 0.741, 0.6201], ["O", 0.9822, 0.217, 0.9579], ["O", 0.8929, 0.4114, 0.7434], ["O", 0.4288, 0.7816, 0.7061], ["O", 0.5279, 0.0118, 0.4903], ["Al", 0.9035, 0.3234, 0.7856], ["O", 0.5398, 0.303, 0.9475], ["O", 0.6461, 0.2149, 0.71], ["Al", 0.5288, 0.847, 0.84], ["Al", 0.6715, 0.1716, 0.7623], ["O", 0.2677, 0.6016, 0.8381], ["Al", 0.1091, 0.1387, 0.9419], ["O", 0.8022, 0.6223, 0.7051], ["O", 0.9986, 0.9497, 0.6494], ["O", 0.4907, 0.7879, 0.9457], ["O", 0.1389, 0.7853, 0.5941], ["O", 0.915, 0.8437, 0.5681], ["Al", 0.4419, 0.385, 0.6122], ["O", 0.8281, 0.0873, 0.5427], ["O", 0.7603, 0.6584, 0.8917], ["O", 0.4396, 0.7563, 0.8701], ["O", 0.3143, 0.0614, 0.5263], ["O", 0.6593, 0.4266, 0.698], ["Al", 0.1632, 0.0162, 0.5135], ["O", 0.2106, 0.2143, 0.916], ["O", 0.0681, 0.6292, 0.7074], ["P", 0.624, 0.6012, 0.6168], ["O", 0.7709, 0.2868, 0.915], ["Al", 0.9365, 0.7028, 0.699], ["O", 0.8549, 0.8926, 0.8952], ["Al", 0.1391, 0.7002, 0.8357], ["O", 0.8784, 0.375, 0.4485], ["O", 0.3347, 0.6373, 0.7667], ["O", 0.932, 0.5626, 0.5642], ["O", 0.3015, 0.2781, 0.4946], ["O", 0.0617, 0.9817, 0.7791], ["O", 0.1556, 0.8369, 0.8585], ["O", 0.2749, 0.6928, 0.9166], ["Al", 0.6574, 0.6811, 0.7064], ["O", 0.0027, 0.4228, 0.9164], ["O", 0.3752, 0.4557, 0.9699], ["O", 0.7958, 0.5145, 0.9502], ["O", 0.3641, 0.898, 0.4561], ["O", 0.634, 0.0592, 0.6071], ["O", 0.8677, 0.1059, 0.6229], ["O", 0.6879, 0.0134, 0.7637], ["O", 0.3325, 0.8959, 0.9811], ["O", 0.2545, 0.694, 0.4709], ["Al", 0.9662, 0.906, 0.9293], ["Al", 0.0043, 0.3148, 0.6636], ["Al", 0.1267, 0.1172, 0.7872], ["O", 0.7447, 0.2782, 0.5725], ["O", 0.2947, 0.4197, 0.6312], ["Al", 0.4745, 0.7797, 0.58], ["O", 0.7705, 0.2485, 0.7924], ["O", 0.4563, 0.0084, 0.7327], ["O", 0.1394, 0.5741, 0.9715], ["O", 0.0695, 0.7184, 0.5252], ["Al", 0.3072, 0.4119, 0.5218], ["O", 0.1496, 0.0971, 0.9916], ["O", 0.6118, 0.7101, 0.5893], ["Al", 0.9244, 0.5508, 0.621], ["O", 0.7289, 0.2376, 0.4846], ["O", 0.9945, 0.163, 0.6805], ["Al", 0.0165, 0.4599, 0.5311], ["O", 0.5252, 0.1724, 0.7835], ["O", 0.6563, 0.8432, 0.7033], ["O", 0.3907, 0.2251, 0.8632], ["O", 0.9686, 0.3039, 0.5338], ["Al", 0.445, 0.0808, 0.8763], ["O", 0.4733, 0.9837, 0.6489], ["O", 0.0159, 0.5271, 0.4842], ["O", 0.078, 0.0057, 0.9146], ["O", 0.1818, 0.1085, 0.8394], ["O", 0.4495, 0.7866, 0.5271], ["O", 0.0882, 0.51, 0.6249], ["Al", 0.4881, 0.4472, 0.9338], ["O", 0.6417, 0.1537, 0.9898], ["Al", 0.4108, 0.9373, 0.5164], ["O", 0.7509, 0.5666, 0.6213], ["Al", 0.1219, 0.6455, 0.9239], ["Al", 0.1874, 0.6296, 0.7415], ["O", 0.5367, 0.5067, 0.6033], ["O", 0.0348, 0.7666, 0.9451], ["O", 0.0153, 0.9539, 0.4935], ["Al", 0.1462, 0.333, 0.7469], ["O", 0.8125, 0.7213, 0.4983], ["O", 0.4651, 0.3371, 0.7224], ["Al", 0.3675, 0.8279, 0.9158], ["Al", 0.5051, 0.9152, 0.6959], ["Al", 0.996, 0.8407, 0.7809], ["O", 0.5137, 0.8319, 0.7872], ["O", 0.5759, 0.0805, 0.9049], ["P", 0.5743, 0.3217, 0.6945], ["Al", 0.3426, 0.1963, 0.5512], ["O", 0.9081, 0.368, 0.8388], ["O", 0.3863, 0.508, 0.4914], ["O", 0.2841, 0.5984, 0.69], ["P", 0.1783, 0.756, 0.5492], ["O", 0.8316, 0.0253, 0.6934], ["Al", 0.1862, 0.5004, 0.6666], ["Al", 0.8064, 0.7844, 0.8606], ["O", 0.1261, 0.3687, 0.6939], ["O", 0.3307, 0.9742, 0.8961], ["Al", 0.2308, 0.2452, 0.8654]]}, "structure_after_r2scan": {"lattice_angstrom": [[11.361, 0.0, 0.0], [0.0, 11.361, 0.0], [0.0, 0.0, 32.557]], "sites_fractional": [["Ge", 0.9835, 0.9851, 0.4359], ["Ge", 0.234, 0.2149, 0.4401], ["Ge", 0.9841, 0.4774, 0.4317], ["Ge", 0.2712, 0.7755, 0.4264], ["Ge", 0.4888, 0.976, 0.4378], ["Ge", 0.7651, 0.2729, 0.4313], ["Ge", 0.4736, 0.524, 0.4411], ["Ge", 0.786, 0.7584, 0.4412], ["Ge", 0.127, 0.3588, 0.3946], ["Ge", 0.3823, 0.1223, 0.3952], ["Ge", 0.1196, 0.8812, 0.3913], ["Ge", 0.3667, 0.6235, 0.3857], ["Ge", 0.6115, 0.3847, 0.3979], ["Ge", 0.873, 0.1262, 0.3921], ["Ge", 0.6258, 0.8537, 0.3987], ["Ge", 0.8813, 0.6247, 0.3919], ["Ge", 0.9991, 0.2471, 0.3483], ["Ge", 0.252, 0.0036, 0.3494], ["Ge", 0.0014, 0.7509, 0.348], ["Ge", 0.241, 0.4909, 0.348], ["Ge", 0.499, 0.2539, 0.3506], ["Ge", 0.7441, 0.9923, 0.3518], ["Ge", 0.5029, 0.7471, 0.348], ["Ge", 0.7456, 0.5019, 0.3508], ["Ge", 0.125, 0.125, 0.3053], ["Ge", 0.375, 0.375, 0.3053], ["Ge", 0.125, 0.625, 0.3053], ["Ge", 0.375, 0.875, 0.3053], ["Ge", 0.625, 0.125, 0.3053], ["Ge", 0.875, 0.375, 0.3053], ["Ge", 0.625, 0.625, 0.3053], ["Ge", 0.875, 0.875, 0.3053], ["Ge", 0.0, 0.0, 0.2617], ["Ge", 0.25, 0.25, 0.2617], ["Ge", 0.0, 0.5, 0.2617], ["Ge", 0.25, 0.75, 0.2617], ["Ge", 0.5, 0.0, 0.2617], ["Ge", 0.75, 0.25, 0.2617], ["Ge", 0.5, 0.5, 0.2617], ["Ge", 0.75, 0.75, 0.2617], ["Ge", 0.125, 0.375, 0.2181], ["Ge", 0.375, 0.125, 0.2181], ["Ge", 0.125, 0.875, 0.2181], ["Ge", 0.375, 0.625, 0.2181], ["Ge", 0.625, 0.375, 0.2181], ["Ge", 0.875, 0.125, 0.2181], ["Ge", 0.625, 0.875, 0.2181], ["Ge", 0.875, 0.625, 0.2181], ["Ge", 0.0, 0.25, 0.1745], ["Ge", 0.25, 0.0, 0.1745], ["Ge", 0.0, 0.75, 0.1745], ["Ge", 0.25, 0.5, 0.1745], ["Ge", 0.5, 0.25, 0.1745], ["Ge", 0.75, 0.0, 0.1745], ["Ge", 0.5, 0.75, 0.1745], ["Ge", 0.75, 0.5, 0.1745], ["Ge", 0.125, 0.125, 0.1309], ["Ge", 0.375, 0.375, 0.1309], ["Ge", 0.125, 0.625, 0.1309], ["Ge", 0.375, 0.875, 0.1309], ["Ge", 0.625, 0.125, 0.1309], ["Ge", 0.875, 0.375, 0.1309], ["Ge", 0.625, 0.625, 0.1309], ["Ge", 0.875, 0.875, 0.1309], ["Ge", 0.9984, 0.9983, 0.0888], ["Ge", 0.2543, 0.2483, 0.0869], ["Ge", 0.0078, 0.4992, 0.0858], ["Ge", 0.2514, 0.7464, 0.0887], ["Ge", 0.5092, 0.9999, 0.0858], ["Ge", 0.7463, 0.2529, 0.0874], ["Ge", 0.4945, 0.5104, 0.0856], ["Ge", 0.7473, 0.7527, 0.0841], ["Ge", 0.1395, 0.3747, 0.0416], ["Ge", 0.3873, 0.1303, 0.0434], ["Ge", 0.1271, 0.8725, 0.0482], ["Ge", 0.3711, 0.6375, 0.0397], ["Ge", 0.6266, 0.39, 0.0438], ["Ge", 0.8682, 0.1171, 0.0466], ["Ge", 0.6286, 0.8821, 0.0361], ["Ge", 0.8872, 0.6344, 0.0423], ["Ge", 0.9885, 0.2519, 0.0095], ["Ge", 0.2563, 0.9951, 0.0093], ["Ge", 0.9929, 0.779, 0.9988], ["Ge", 0.2541, 0.5061, 0.9959], ["Ge", 0.5276, 0.2489, 0.0001], ["Ge", 0.7625, 0.0081, 0.9927], ["Ge", 0.465, 0.7946, 0.9955], ["Ge", 0.7843, 0.4883, 0.0035], ["P", 0.4907, 0.0215, 0.6069], ["O", 0.0586, 0.0606, 0.5526], ["O", 0.8885, 0.4258, 0.6557], ["Al", 0.6591, 0.1764, 0.9314], ["O", 0.5285, 0.3004, 0.6462], ["O", 0.4768, 0.9857, 0.8305], ["Al", 0.9297, 0.9776, 0.537], ["Al", 0.8143, 0.2449, 0.5246], ["O", 0.7635, 0.042, 0.9393], ["Al", 0.9135, 0.7024, 0.5313], ["O", 0.1041, 0.7113, 0.7804], ["O", 0.8749, 0.3602, 0.9923], ["O", 0.4551, 0.9291, 0.5741], ["O", 0.5096, 0.6595, 0.4625], ["O", 0.9351, 0.7026, 0.6412], ["O", 0.0615, 0.5978, 0.8715], ["O", 0.5763, 0.6119, 0.7467], ["O", 0.851, 0.8988, 0.4338], ["Al", 0.3627, 0.6151, 0.8769], ["Al", 0.375, 0.6611, 0.4984], ["Al", 0.0306, 0.4316, 0.8615], ["Al", 0.7627, 0.9103, 0.7268], ["Al", 0.4008, 0.2543, 0.7617], ["Al", 0.1722, 0.3904, 0.5974], ["Al", 0.2744, 0.4786, 0.8024], ["Al", 0.9892, 0.8238, 0.6117], ["Al", 0.8026, 0.4532, 0.7006], ["O", 0.1719, 0.3745, 0.8406], ["Al", 0.0537, 0.2108, 0.5647], ["Al", 0.7582, 0.2557, 0.8497], ["O", 0.2649, 0.6655, 0.5461], ["O", 0.0322, 0.2317, 0.7704], ["O", 0.7761, 0.1048, 0.8563], ["O", 0.0393, 0.2931, 0.6099], ["Al", 0.3848, 0.6607, 0.6653], ["O", 0.5897, 0.5531, 0.9291], ["O", 0.4067, 0.3228, 0.5556], ["O", 0.2197, 0.8743, 0.5256], ["Al", 0.4532, 0.6939, 0.7562], ["Al", 0.7395, 0.1383, 0.5861], ["O", 0.203, 0.2405, 0.5689], ["O", 0.1674, 0.4626, 0.7629], ["Al", 0.4735, 0.3439, 0.8461], ["O", 0.8948, 0.8142, 0.732], ["O", 0.1672, 0.4441, 0.5447], ["O", 0.6677, 0.8593, 0.8565], ["O", 0.3923, 0.3741, 0.7999], ["P", 0.908, 0.0559, 0.6606], ["O", 0.9104, 0.9079, 0.9798], ["P", 0.7117, 0.613, 0.9314], ["Al", 0.7282, 0.9894, 0.8853], ["O", 0.2466, 0.2116, 0.7576], ["Al", 0.1794, 0.9742, 0.8697], ["O", 0.4037, 0.1224, 0.6023], ["Al", 0.5131, 0.9894, 0.7764], ["O", 0.4258, 0.4672, 0.8807], ["Al", 0.888, 0.3376, 0.9357], ["O", 0.5639, 0.6214, 0.6586], ["O", 0.8963, 0.7781, 0.8171], ["O", 0.1446, 0.0991, 0.461], ["O", 0.6188, 0.3225, 0.8502], ["O", 0.7218, 0.7032, 0.9646], ["O", 0.3755, 0.7256, 0.6193], ["O", 0.9779, 0.2083, 0.9561], ["O", 0.8869, 0.3936, 0.7383], ["O", 0.4244, 0.757, 0.7053], ["O", 0.5193, 0.9998, 0.4894], ["Al", 0.8975, 0.3099, 0.7817], ["O", 0.5378, 0.2954, 0.9454], ["O", 0.6404, 0.2042, 0.7066], ["Al", 0.525, 0.8371, 0.8379], ["Al", 0.6633, 0.1597, 0.7591], ["O", 0.261, 0.5956, 0.8381], ["Al", 0.1046, 0.1336, 0.9384], ["O", 0.7936, 0.6104, 0.7022], ["O", 0.9817, 0.951, 0.6441], ["O", 0.4932, 0.7818, 0.9436], ["O", 0.1277, 0.7911, 0.59], ["O", 0.906, 0.8411, 0.5646], ["Al", 0.4435, 0.3769, 0.607], ["O", 0.8246, 0.0869, 0.5423], ["O", 0.7578, 0.6473, 0.8886], ["O", 0.4361, 0.7504, 0.869], ["O", 0.3088, 0.0632, 0.5232], ["O", 0.6532, 0.4165, 0.6949], ["Al", 0.1574, 0.0182, 0.5093], ["O", 0.1957, 0.2147, 0.91], ["O", 0.0556, 0.6133, 0.7065], ["P", 0.6172, 0.5952, 0.6135], ["O", 0.7672, 0.2754, 0.9109], ["Al", 0.9249, 0.6934, 0.6971], ["O", 0.8534, 0.8823, 0.8927], ["Al", 0.1352, 0.6946, 0.8344], ["O", 0.8653, 0.3848, 0.4452], ["O", 0.3263, 0.6129, 0.7672], ["O", 0.9286, 0.5625, 0.5602], ["O", 0.2801, 0.287, 0.4842], ["O", 0.0584, 0.9703, 0.775], ["O", 0.1492, 0.8331, 0.8549], ["O", 0.2716, 0.689, 0.915], ["Al", 0.6465, 0.6639, 0.7048], ["O", 0.9988, 0.4068, 0.9114], ["O", 0.3703, 0.4529, 0.9657], ["O", 0.7923, 0.5046, 0.9473], ["O", 0.3554, 0.8928, 0.4531], ["O", 0.6147, 0.0605, 0.5974], ["O", 0.8388, 0.1076, 0.6251], ["O", 0.6763, 0.001, 0.7607], ["O", 0.3328, 0.8875, 0.977], ["O", 0.2497, 0.684, 0.4675], ["Al", 0.9642, 0.8994, 0.927], ["Al", 0.9926, 0.3075, 0.6601], ["Al", 0.1223, 0.106, 0.7831], ["O", 0.7363, 0.2792, 0.5684], ["O", 0.3028, 0.4146, 0.624], ["Al", 0.4589, 0.7693, 0.5788], ["O", 0.7649, 0.2351, 0.7889], ["O", 0.4421, 0.9868, 0.7304], ["O", 0.1352, 0.5619, 0.9678], ["O", 0.0624, 0.724, 0.5205], ["Al", 0.3042, 0.3965, 0.5195], ["O", 0.1567, 0.0903, 0.9859], ["O", 0.6, 0.7073, 0.5881], ["Al", 0.9131, 0.5477, 0.6167], ["O", 0.7355, 0.2234, 0.4803], ["O", 0.9824, 0.1579, 0.6777], ["Al", 0.0176, 0.4585, 0.5284], ["O", 0.5151, 0.16, 0.7783], ["O", 0.6506, 0.8256, 0.7022], ["O", 0.3873, 0.2156, 0.8608], ["O", 0.9648, 0.3032, 0.5306], ["Al", 0.4428, 0.0717, 0.8736], ["O", 0.4881, 0.96, 0.648], ["O", 0.0178, 0.5228, 0.4811], ["O", 0.0732, 0.0007, 0.9108], ["O", 0.1794, 0.1016, 0.8351], ["O", 0.4407, 0.7784, 0.5253], ["O", 0.079, 0.5106, 0.6224], ["Al", 0.4854, 0.4392, 0.9314], ["O", 0.6425, 0.1477, 0.9871], ["Al", 0.3977, 0.929, 0.5147], ["O", 0.7466, 0.5671, 0.6166], ["Al", 0.1198, 0.6405, 0.9222], ["Al", 0.1836, 0.6162, 0.7426], ["O", 0.5389, 0.4976, 0.5967], ["O", 0.0347, 0.7622, 0.9434], ["O", 0.0072, 0.9554, 0.4902], ["Al", 0.1355, 0.3217, 0.7427], ["O", 0.8111, 0.7202, 0.4928], ["O", 0.4586, 0.3263, 0.718], ["Al", 0.3651, 0.8239, 0.9164], ["Al", 0.4989, 0.8916, 0.6958], ["Al", 0.9911, 0.8311, 0.779], ["O", 0.5052, 0.8151, 0.7855], ["O", 0.5747, 0.0731, 0.9014], ["P", 0.569, 0.3112, 0.6909], ["Al", 0.3369, 0.1799, 0.5569], ["O", 0.9089, 0.3591, 0.8338], ["O", 0.3882, 0.5012, 0.4925], ["O", 0.2648, 0.589, 0.6893], ["P", 0.1698, 0.7582, 0.5458], ["O", 0.8246, 0.015, 0.6941], ["Al", 0.1383, 0.5167, 0.6715], ["Al", 0.8025, 0.7745, 0.8585], ["O", 0.1107, 0.3656, 0.6907], ["O", 0.3272, 0.9684, 0.8935], ["Al", 0.2286, 0.239, 0.8604]]}, "definitions": "The barrier for holes is the channel's valence edge less the insulator's, and that for electrons is the insulator's conduction edge less the channel's. By our own rule, the glass's valence edge passes over one filled level for every 20 anions, which in oxides usually puts it 0.2 to 0.7 eV under the highest, and with nitrogen can put it further. Its conduction edge passes over up to as many empty levels that are spread over fewer than ten atoms.", "run_times": ["r²SCAN and HSE06 on the channel's crystal in our DFT code (8 atoms): 44 s on 16 vCPUs (Intel Xeon).", "melt, quench and vibrations of the glass with PET-MAD, 6 runs (125 atoms): 2,635 to 2,903 s each on 4 vCPUs (AMD EPYC).", "r²SCAN relaxation of the glass in our DFT code, 6 runs (125 atoms): 137 to 441 s each on 16 vCPUs (AMD EPYC, Intel Xeon).", "levels of the glass in our DFT code, once with HSE06 and twice with dielectric-dependent PBE0, 6 runs (125 atoms): 183 to 365 s each on 16 vCPUs (AMD EPYC, Intel Xeon).", "melt and quench of the insulator on the channel with PET-MAD, 10 runs (255 atoms): 787 to 2,068 s each on 16 vCPUs (AMD EPYC, Intel Xeon).", "r²SCAN relaxation of the stack in our DFT code, 10 runs (255 atoms): 232 to 495 s each on 16 vCPUs (AMD EPYC, Intel Xeon)."]}